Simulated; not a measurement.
{"title": "First ligand exchange, on hydroxylated wurtzite ZnO(0001), with 5.6 bridging OH per nm²: AlMe₃ monomer binds at O–H and loses Me as CH₄", "sort": "first ligand exchange", "process": "Steps of this sort occur in a precursor's half-cycle of atomic layer deposition. These molecules and this surface are one of many combinations that were calculated for comparison, and need not be a working process.", "equation": "O–H* + AlMe₃ → O–AlMe₂* + CH₄", "notation": "A star marks what is bound to the surface. Me is methyl. AlMe₃ arrives as a monomer. Such compounds can form dimers or chains, and the energies leave out what it takes to part those.", "surface": "hydroxylated wurtzite ZnO(0001), with 5.6 bridging OH per nm²", "molecules": ["AlMe₃, trimethylaluminium (TMA)", "CH₄, methane"], "series": [{"series": "on several surfaces: AlMe₃ monomer binds at X–H and loses Me as CH₄", "what_changes": "the surface", "here": "hydroxylated wurtzite ZnO(0001), with 5.6 bridging OH per nm²"}, {"series": "on hydroxylated wurtzite ZnO(0001), with 5.6 bridging OH per nm²: MMe₃ binds at O–H and loses Me as CH₄", "what_changes": "the central atom M", "here": "Al (monomer)"}, {"series": "on hydroxylated wurtzite ZnO(0001), with 5.6 bridging OH per nm²: AlL₃ binds at O–H and loses L as HL", "what_changes": "the ligand L", "here": "Me (monomer)"}, {"series": "on hydroxylated wurtzite ZnO(0001), with 5.6 bridging OH per nm²: a precursor of Al binds at O–H and loses Me as CH₄", "what_changes": "the rest of the precursor", "here": "AlMe₃ monomer"}], "method": {"slab": "The slab was cut from the bulk crystal, with 4 bilayers, of which the lowest 2 are held. It has one OH for every two top Zn, at places that were sought with the learned potential PET-MAD and ranked in r²SCAN+rVV10. Its back has H on half of the O, which fills its bands. The cell has r²SCAN+rVV10's own lattice constants. The slab is undoped, so the field of the crystal's spontaneous polarisation isn't screened by carriers. For this record DFT relaxed all but the 54 held atoms of the slab's 114 (Zn₄₈H₁₂O₅₄), in a periodic cell of 11.17 by 11.17 Å at 120° (1.08 nm²) that is 27.5 Å high. Any DFT that went into making the slab beforehand, as for its lattice constants, was done in our DFT code, another plane-wave PAW code.", "dft": "Plane-wave PAW DFT in VASP 6.6.1, with a cutoff of 500 eV, the Γ point alone, Gaussian smearing of 0.01 eV and a dipole correction. Each gas is one molecule in a box, at the same cutoff. The PAW datasets are VASP's Al, C_GW_new, H_GW, O_GW_new and Zn_GW, whose projectors are applied in real space on slabs. Structures were converged on r²SCAN+rVV10's own forces, to 0.03 eV/Å unless a doubt says otherwise, by our optimiser, in which a learned potential only chooses the next point, or for some of this step's minima by a preconditioned L-BFGS on DFT's forces alone. Each energy is then a single point from a fresh start, with its total moment held at a whole number. Where a closed shell on a slab had orbitals that polarise easily, or a narrow gap, a start with opposed moments was tried too, and a triplet if that won, if the gap was narrow or, in r²SCAN+rVV10, if one atom had filled and empty levels close together. A molecule with a small gap was tried at other total moments. Other methods began from r²SCAN+rVV10's moments, and on a slab kept an open shell's total. The lowest state is given, and that search can miss a lower one. The values in HSE06-D3(BJ), rev-vdW-DF2 and RPBE are such single points on r²SCAN+rVV10's structures, and not those methods' own minima or saddles. RPBE has no dispersion term, so can put a state that dispersion binds, as it does a large adsorbed molecule, far too high. Short launches in RPBE start each run, seed its spins, and print the charges of r²SCAN+rVV10's orbitals, which they then hold still. Their energies and forces, of which VASP can warn, aren't used.", "search": "Paths were searched with the potential PET-MAD (PET-MAD-S 1.6, learned from r²SCAN without spin), with D3(BJ) added. From 16 choices of reacting atoms it relaxed 224 poses with the bonds half made, tried to climb from 33 of them to saddles, and drove the bonds from 20 other starts, and found 51 paths, repeats included. The choices were of these sorts: at an OH bonded to three Zn, with that group's own hydrogen; at an OH bonded to three Zn, with the proton of a neighbour, an OH bonded to three Zn; at an O atom bonded to four Zn, with the proton of a neighbour, an OH bonded to three Zn; at an OH bonded to three Zn, with that group's own hydrogen, from a start that also touches an O atom bonded to four Zn; at an OH bonded to three Zn, with that group's own hydrogen, from a start that also touches an OH bonded to three Zn. A second learned potential made 176 further searches for saddles and relaxed 200 poses of the adsorbed gas. 8 of the lowest paths were then tried in DFT. The record gives one that runs downhill from the gas if there is one, and otherwise the lowest, preferring those without side reactions. Each saddle has a negative curvature in DFT, and was followed down on both sides. A lower path, or another reaction altogether, may exist. Any barrier between the gas and the path's start wasn't searched for in DFT.", "zero_point_terms": "They are harmonic, from the vibrations of 16 atoms at and around the reacting bonds, with all the others held. Each is for r²SCAN+rVV10's own states, and needn't suit a method whose value is between others. None is given for a value whose free molecule isn't wholly among those atoms. DFT's are from central differences of 0.03 Å, which soften the turning of an X–H, so that a free H₂'s or HF's reads up to about 200i cm⁻¹. "}, "known_errors": ["This sort of step missed our check against measurements. Against 4 measured apparent activation energies, of silanes with silica's OH and of water with Al–CH₃, with zero-point terms added, r²SCAN+rVV10 was off by 0.27 eV on average (31% of their mean size), and too low in 2. On the same structures the error was 0.26 eV (30%) in HSE06-D3(BJ), 0.28 eV (33%) in rev-vdW-DF2, 0.48 eV (56%) in RPBE. Of 5 differences over 0.3 eV between those cases, r²SCAN+rVV10 had the right sign in 3, and was off by 0.45 eV (55%) on average. One reference was measured in supercritical CO₂, and one is our slope through two measured rates. No barrier of a metal precursor, or on a nitride, was checked. As a rough test of energies, one molecule's ligand exchanges in r²SCAN+rVV10 released this share of a whole cycle's measured heat, which includes the film's condensation: 72% for Al₂O₃. These checks, and any counts of repeated searches, are from calculations in our DFT code, another code. On our DFT code's structures for 81 cases, VASP's barriers and energies differed from that code's by a mean 0.016 eV in r²SCAN+rVV10 (1.4% of their mean size), by 0.009 eV or less in HSE06-D3(BJ) and RPBE (under 1%), and by 0.031 eV in rev-vdW-DF2 (3%). In the 38 quickest of 64 cases that were repeated whole, r²SCAN+rVV10's values differed by a median 0.013 eV (1%). But three of those searches ended with another path or site, and had values up to fourfold, or 1.5 eV, apart.", "In 97 random steps of this kind, searched with one potential, a second search with twice the tries found a path more than 0.1 eV lower, or one with no barrier, in 16, where barriers averaged 0.9 eV. Three slower ones hadn't ended, and neither search can find a mechanism that wasn't among its routes.", "In our DFT code, a finer k-mesh moved barriers and reaction energies by under 0.01 eV on average (under 1%), and by 0.17 eV at most.", "Energies are electronic ones, extrapolated to no smearing, with no zero-point, thermal or entropy terms and no spin–orbit coupling. They hold for this slab and coverage, and the slab's size wasn't varied for this case."], "doubts": ["Some of these results are doubtful; see the notes after them."], "reacting_bonds": {"site_and_mechanism": "at an OH bonded to three Zn, with the proton of a neighbour, an OH bonded to three Zn", "bonds_to_form": ["H109–C116", "Al115–O106"], "bonds_to_break": ["O103–H109", "Al115–C116"]}, "outcome": "Two saddles were found on the path.", "values": [{"quantity": "barrier", "definition": "The energy of saddle 1 less that of the adsorbed complex. It's the path's largest rise from a minimum to a later saddle. The path itself starts 0.35 eV above the latter, and no barrier between those two was calculated. In RPBE, another of the path's saddles or minima gives a larger value, which is the one given.", "eV": null}, {"quantity": "saddle's energy from the gas", "definition": "The energy of saddle 1 less that of the reactants apart. It's negative where the saddle lies below the gas's level.", "eV": null}, {"quantity": "reverse barrier", "definition": "The energy of saddle 1 less that of the path's end. It's the largest such rise on the way back from the path's end.", "eV": null}, {"quantity": "adsorption energy", "definition": "The energy of the adsorbed complex less that of the reactants apart. It's negative where the gas binds. The value includes a change of the surface's own, in which Zn100–O107 parted. Places near the reacting sites were searched, and DFT also began from the lowest pose of a separate search over the whole face.", "eV": {"r²SCAN+rVV10": -2.36, "HSE06-D3(BJ)": -2.34, "rev-vdW-DF2": -2.01, "RPBE": -0.71}, "agreement": "The slab's 3 methods with dispersion agree on the sign, and span 0.35 eV, or 15% of r²SCAN+rVV10's value. RPBE, without dispersion, has the same sign as r²SCAN+rVV10."}, {"quantity": "reaction energy", "definition": "The energy of the products apart less that of the reactants apart. It's negative where the step releases energy. The surface after was relaxed from this path's end, and may not be in its lowest form.", "eV": {"r²SCAN+rVV10": -3.21, "HSE06-D3(BJ)": -3.2, "rev-vdW-DF2": -2.98, "RPBE": -2.45}, "agreement": "The slab's 3 methods with dispersion agree on the sign, and span 0.23 eV, or 7% of r²SCAN+rVV10's value. RPBE, without dispersion, has the same sign as r²SCAN+rVV10."}, {"quantity": "reaction energy before anything leaves", "definition": "The energy of the path's end less that of the reactants apart.", "eV": {"r²SCAN+rVV10": -3.49, "HSE06-D3(BJ)": -3.47, "rev-vdW-DF2": -3.16, "RPBE": -2.2}, "agreement": "The slab's 3 methods with dispersion agree on the sign, and span 0.33 eV, or 9% of r²SCAN+rVV10's value. RPBE, without dispersion, has the same sign as r²SCAN+rVV10."}, {"quantity": "desorption energy of what leaves", "definition": "The energy of the products apart less that of the path's end. It includes the surface's relaxation afterwards, and no barrier to it was searched for.", "eV": {"r²SCAN+rVV10": 0.29, "HSE06-D3(BJ)": 0.27, "rev-vdW-DF2": 0.19, "RPBE": -0.24}, "agreement": "The slab's 3 methods with dispersion agree on the sign, and span 0.10 eV, or 34% of r²SCAN+rVV10's value. RPBE, without dispersion, has the opposite sign to r²SCAN+rVV10.", "zero_point_term_to_add_eV": {"r²SCAN+rVV10": -0.03}}], "notes": ["Where two minima follow each other on the path, the saddle between them wasn't located. They can differ in conformation or in bonding.", "A separate search over sites and conformers found no product of this equation alone that lies more than 0.05 eV below this path's.", "No rate is given, since the barrier or the vibrations that were calculated don't support one.", "HSE06-D3(BJ)'s values, and any that build on them, are less sure for saddle 1, where r²SCAN+rVV10's gap is under 0.3 eV, since exact exchange on so few k-points can open a false gap.", "HSE06-D3(BJ)'s exact exchange is on VASP's coarser grid (PRECFOCK = Fast). "], "states": {"about": "All of these are r²SCAN+rVV10's, unless a key names another method. An atom's number is its place in the cell, and a bonded neighbour is any atom within about 1.3 times the sum of the covalent radii, which at a saddle can be a mere contact. Energies count from the surface before the step, with any arriving gas far away. An imaginary wavenumber is from DFT's curvature along a direction that the optimiser's model gave, so its size is roughly a lower limit. Stiff vibrations are the harmonic ones above 1300 cm⁻¹, of the atoms around the reacting bonds alone. An atom's moment is that within its Voronoi cell. A slab's gap and edges are those of the whole thin slab at its k-points, surface states and underside included, so they aren't the material's own. Where a molecule has no bound empty level, its LUMO is a state of its box. The dipole is the whole cell's, and is positive where its positive end is on top. Bader's charges are from VASP's smooth valence density, in basins that critic2 found, and in tests lay up to 0.23 e from those of our DFT code (about 6% of Si's, and 10% of H's). ", "in_order": [{"state": "the surface before the step", "is": "a minimum", "lengths_Å": {"O103–H109": 0.96}, "stiff_vibrations_per_cm": [3816, 3816], "bonded_neighbours_Å": {"O103": "H109 0.96, Zn97 2.10, Zn92 2.20, Zn95 2.20", "O106": "H112 0.96, Zn102 2.10, Zn92 2.20, Zn94 2.21", "H109": "O103 0.96"}, "bader_charges_e": {"O103": -1.3, "O106": -1.3, "H109": 0.6}, "gap_eV": {"r²SCAN+rVV10": 1.53, "HSE06-D3(BJ)": 2.82}, "band_edges_from_the_vacuum_eV": {"r²SCAN+rVV10": {"highest_filled": -4.21, "lowest_empty": -2.68}, "HSE06-D3(BJ)": {"highest_filled": -4.97, "lowest_empty": -2.15}}, "dipole_e_Å": 0.35}, {"state": "the arriving gas", "is": "a molecule of AlC₃H₉", "lengths_Å": {"Al115–C116": 1.95}, "stiff_vibrations_per_cm": [1435, 1441, 3001, 3068, 3096], "bonded_neighbours_Å": {"Al115": "C120 1.95, C116 1.95, C124 1.95", "C116": "H119 1.09, H118 1.10, H117 1.10, Al115 1.95"}, "bader_charges_e": {"Al115": 2.25, "C116": -0.64}, "homo_lumo_gap_eV": {"r²SCAN+rVV10": 5.73, "HSE06-D3(BJ)": 6.39}}, {"state": "the adsorbed complex", "is": "a minimum off the path, the lowest that was found with the gas whole, which may lie at another site", "energy_eV": -2.36, "lengths_Å": {"Al115–C116": 2.3, "Al115–O107": 1.86, "Al115–O103": 1.88}, "stiff_vibrations_per_cm": [1428, 1450, 2951, 3033, 3084, 3743, 3786], "bonded_neighbours_Å": {"O103": "H109 0.97, Al115 1.88, Zn97 2.03", "O107": "H113 0.97, Al115 1.86, Zn93 2.05", "Al115": "O107 1.86, O103 1.88, C120 1.98, C116 2.30, C124 2.33", "C116": "H117 1.10, H119 1.10, H118 1.10, Zn95 2.09, Al115 2.30"}, "bader_charges_e": {"O103": -1.42, "O107": -1.43, "Al115": 2.41, "C116": -0.51, "sum over the atoms from the gas": 0.46}, "gap_eV": {"r²SCAN+rVV10": 1.66, "HSE06-D3(BJ)": 2.96}, "dipole_e_Å": -0.4, "other_bonds_since_the_reactants": "Zn95–C116, Zn100–C124, O103–Al115 and O107–Al115 formed, and Zn92–O103, Zn93–O104, Zn94–O106, Zn95–O103, Zn95–O107 and Zn100–O107 parted"}, {"state": "the path's start", "is": "a minimum", "energy_eV": -2.0, "lengths_Å": {"H109–C116": 2.85, "Al115–O106": 3.48, "O103–H109": 0.97, "Al115–C116": 1.99}, "other_bonds_since_the_reactants": "Zn96–O106, Zn97–O106 and O103–Al115 formed, and Zn92–O103, Zn92–O106, Zn94–O106 and Zn95–O103 parted"}, {"state": "saddle 1", "is": "a saddle", "lengths_Å": {"H109–C116": 1.94, "Al115–O106": 1.92, "O103–H109": 1.0, "Al115–C116": 2.53}, "angles_deg": {"O103–H109–C116": 139, "Al115–C116–H109": 54, "C116–Al115–O106": 169}, "imaginary_wavenumber_per_cm": 211, "stiff_vibrations_per_cm": [1424, 1425, 2967, 3064, 3086, 3165, 3810], "bonded_neighbours_Å": {"O103": "H109 1.00, Al115 1.84, Zn97 1.94", "O106": "H112 0.96, Al115 1.92, Zn102 1.96", "H109": "O103 1.00", "Al115": "O103 1.84, O106 1.92, C120 1.97, C124 2.02, C116 2.53", "C116": "H118 1.09, H117 1.10, H119 1.10, Al115 2.53"}, "bader_charges_e": {"O103": -1.44, "O106": -1.38, "H109": 0.62, "Al115": 2.38, "C116": -0.37}, "moments_muB": {"cell": 0.0, "C116": 0.18}, "gap_eV": {"r²SCAN+rVV10": 0.14, "HSE06-D3(BJ)": 0.38}, "dipole_e_Å": -0.64, "other_bonds_since_the_reactants": "O103–Al115 formed, and Zn92–O103, Zn92–O106, Zn94–O106 and Zn95–O103 parted"}, {"state": "intermediate 1", "is": "a minimum", "energy_eV": -3.15, "lengths_Å": {"H109–C116": 2.42, "Al115–O106": 1.81, "O103–H109": 0.97, "Al115–C116": 4.09}, "other_bonds_since_the_reactants": "Zn95–C116 and O103–Al115 formed, and Zn92–O103, Zn92–O106, Zn94–O106, Zn95–O103 and Zn95–O107 parted"}, {"state": "intermediate 2", "is": "a minimum", "energy_eV": -3.16, "lengths_Å": {"H109–C116": 2.71, "Al115–O106": 1.81, "O103–H109": 0.97, "Al115–C116": 4.17}, "stiff_vibrations_per_cm": [1435, 1446, 2972, 3033, 3048, 3745, 3807], "bonded_neighbours_Å": {"O103": "H109 0.97, Al115 1.81, Zn97 2.01", "O106": "H112 0.96, Al115 1.81, Zn102 2.01", "H109": "O103 0.97", "Al115": "O106 1.81, O103 1.81, C120 1.96, C124 2.00", "C116": "H117 1.10, H119 1.10, H118 1.10, Zn95 2.01"}, "bader_charges_e": {"O103": -1.43, "O106": -1.42, "H109": 0.64, "Al115": 2.38, "C116": -0.27}, "gap_eV": {"r²SCAN+rVV10": 1.6, "HSE06-D3(BJ)": 2.66}, "dipole_e_Å": -0.51, "other_bonds_since_the_reactants": "Zn95–C116 and O103–Al115 formed, and Zn92–O103, Zn92–O106, Zn94–O106, Zn95–O103 and Zn95–O107 parted"}, {"state": "saddle 2", "is": "a saddle", "energy_eV": -2.47, "lengths_Å": {"H109–C116": 1.37, "Al115–O106": 1.81, "O103–H109": 1.3, "Al115–C116": 3.51}, "angles_deg": {"O103–H109–C116": 163, "Al115–C116–H109": 36, "C116–Al115–O106": 151}, "imaginary_wavenumber_per_cm": 1204, "stiff_vibrations_per_cm": [1454, 1494, 1540, 2966, 3037, 3092, 3826], "bonded_neighbours_Å": {"O103": "Al115 1.74, Zn97 1.94", "O106": "H112 0.96, Al115 1.81, Zn102 2.02", "H109": "C116 1.37", "Al115": "O103 1.74, O106 1.81, C120 1.96, C124 2.09", "C116": "H118 1.09, H119 1.10, H117 1.10, H109 1.37, Zn95 2.23"}, "bader_charges_e": {"O103": -1.43, "O106": -1.43, "H109": 0.42, "Al115": 2.39, "C116": -0.37}, "gap_eV": {"r²SCAN+rVV10": 1.64, "HSE06-D3(BJ)": 2.94}, "dipole_e_Å": -0.37, "other_bonds_since_the_reactants": "Zn92–C124, Zn95–C116 and O103–Al115 formed, and Zn92–O103, Zn92–O106, Zn94–O106, Zn95–O103 and Zn95–O107 parted"}, {"state": "the path's end", "is": "a minimum", "energy_eV": -3.49, "lengths_Å": {"H109–C116": 1.09, "Al115–O106": 1.85, "O103–H109": 2.7, "Al115–C116": 4.34}, "bonded_neighbours_Å": {"O103": "Al115 1.77, Zn97 2.03, Zn92 2.11, Zn95 2.27", "O106": "H112 0.96, Al115 1.85, Zn102 2.03", "H109": "C116 1.09", "Al115": "O103 1.77, O106 1.85, C120 1.97, C124 2.01", "C116": "H119 1.09, H117 1.09, H118 1.09, H109 1.09"}, "bader_charges_e": {"O103": -1.44, "O106": -1.41, "H109": 0.05, "Al115": 2.38, "C116": -0.09}, "gap_eV": {"r²SCAN+rVV10": 1.59, "HSE06-D3(BJ)": 2.83}, "dipole_e_Å": -0.31, "other_bonds_since_the_reactants": "O103–Al115 formed, and Zn92–O106 and Zn94–O106 parted"}, {"state": "the surface after the step", "is": "a minimum", "lengths_Å": {"Al115–O106": 1.86}, "stiff_vibrations_per_cm": [3818], "bonded_neighbours_Å": {"O103": "Al115 1.77, Zn97 2.03, Zn92 2.11, Zn95 2.25", "O106": "H112 0.96, Al115 1.86, Zn102 2.03", "Al115": "O103 1.77, O106 1.86, C120 1.97, C124 2.01"}, "bader_charges_e": {"O103": -1.43, "O106": -1.41, "Al115": 2.38}, "gap_eV": {"r²SCAN+rVV10": 1.58, "HSE06-D3(BJ)": 2.8}, "band_edges_from_the_vacuum_eV": {"r²SCAN+rVV10": {"highest_filled": -5.36, "lowest_empty": -3.78}, "HSE06-D3(BJ)": {"highest_filled": -6.12, "lowest_empty": -3.32}}, "dipole_e_Å": -0.33, "other_bonds_since_the_reactants": "O103–Al115 formed, and Zn92–O106 and Zn94–O106 parted"}, {"state": "the leaving gas", "is": "a molecule of CH₄", "lengths_Å": {"H109–C116": 1.09}, "bonded_neighbours_Å": {"H109": "C116 1.09", "C116": "H118 1.09, H119 1.09, H117 1.09, H109 1.09"}, "bader_charges_e": {"H109": 0.01, "C116": 0.06}, "homo_lumo_gap_eV": {"r²SCAN+rVV10": 9.67, "HSE06-D3(BJ)": 10.15}}]}, "structures": {"about": "Positions in Å of the reacting groups and the atoms that hold them, with the vacuum along +z. The slab is periodic in its plane, so two bonded atoms may be printed a cell apart. The minima and saddles are r²SCAN+rVV10's.", "the path's start": "Zn92 0.88 8.00 15.34; Zn95 0.78 11.37 15.36; Zn96 -4.80 7.99 15.75; Zn97 -2.04 9.52 15.62; Zn102 -2.12 6.56 15.36; O103 -1.47 10.25 17.38; O106 -2.93 7.76 16.75; H109 -1.10 11.13 17.22; H112 -2.79 7.79 17.71; Al115 -0.64 9.43 18.78; C116 0.39 10.89 19.64; H117 1.15 11.30 18.96; H118 0.93 10.58 20.54; H119 -0.25 11.73 19.94; C120 -2.00 8.46 19.86; H121 -1.83 8.60 20.93; H122 -2.01 7.37 19.71; H123 -3.03 8.81 19.67; C124 0.59 8.14 17.81; H125 1.25 8.82 17.23; H126 1.23 7.44 18.35; H127 -0.11 7.56 17.18", "saddle 1": "Zn92 0.87 8.01 15.32; Zn95 0.78 11.41 15.43; Zn96 -4.95 8.03 15.57; Zn97 -2.01 9.62 15.40; Zn102 -2.01 6.50 15.45; O103 -2.06 9.65 17.33; O106 -2.07 6.90 17.37; H109 -1.48 10.34 17.77; H112 -2.88 6.60 17.80; Al115 -1.26 8.34 18.34; C116 -0.15 10.45 19.17; H117 0.78 10.82 18.72; H118 0.12 9.80 20.01; H119 -0.73 11.29 19.57; C120 -2.03 7.97 20.12; H121 -2.37 8.89 20.61; H122 -1.30 7.52 20.80; H123 -2.89 7.28 20.11; C124 0.61 7.81 17.79; H125 1.12 8.64 17.26; H126 1.28 7.63 18.63; H127 0.62 6.87 17.21", "saddle 2": "Zn92 0.81 7.99 15.51; Zn95 0.83 11.28 15.52; Zn96 -4.95 8.05 15.58; Zn97 -1.91 9.67 15.48; Zn102 -2.03 6.48 15.31; O103 -0.99 9.63 17.19; O106 -1.82 6.83 17.29; H109 0.06 10.40 17.26; H112 -2.51 6.50 17.87; Al115 -0.75 8.11 18.00; C116 1.22 11.00 17.69; H117 1.86 11.84 17.40; H118 1.88 10.15 17.89; H119 0.78 11.31 18.65; C120 -1.05 8.09 19.94; H121 -0.44 8.84 20.46; H122 -0.81 7.12 20.41; H123 -2.09 8.32 20.20; C124 1.21 7.47 17.69; H125 2.13 7.78 17.17; H126 1.41 7.86 18.70; H127 1.27 6.38 17.77", "the path's end": "Zn92 0.77 8.16 15.42; Zn95 0.66 11.22 15.64; Zn96 -4.93 8.02 15.57; Zn97 -1.82 9.56 15.37; Zn102 -2.02 6.48 15.36; O103 -0.30 9.45 16.70; O106 -1.88 7.15 17.27; H109 1.92 10.43 17.90; H112 -2.63 6.95 17.83; Al115 -0.59 8.27 17.98; C116 2.54 11.26 18.24; H117 2.03 12.20 18.01; H118 3.51 11.25 17.75; H119 2.67 11.18 19.32; C120 -1.34 8.98 19.66; H121 -0.65 9.69 20.14; H122 -1.53 8.20 20.41; H123 -2.28 9.52 19.51; C124 1.06 7.13 18.16; H125 2.00 7.56 17.78; H126 1.23 6.97 19.23; H127 0.96 6.13 17.71"}, "notes_on_the_results": {"doubts": ["Another proposed path, which might be lower, came to nothing in DFT. It reacted in another way first.", "The single point of saddle 1 has a force of 0.19 eV/Å, where the run that made its structure had 0.02. That run had no spin, and the single point has moments."]}, "run_times": ["search for the step's paths with the learned potential PET-MAD and D3(BJ) (127 atoms): 4,374 s on 16 vCPUs (AMD EPYC).", "first guesses at the step's saddles with the learned potential PET-MAD and D3(BJ) (127 atoms): 700 s on 16 vCPUs (AMD EPYC).", "searches for saddles and their ends with a learned potential, and not DFT, 3 runs (127 atoms): 37 to 316 s each on one shared H100.", "turning groups about their bonds, with no energies: 3 s on 4 vCPUs (AMD EPYC).", "relaxations with a learned potential, and not DFT, 2 runs (122 to 127 atoms): 29 to 47 s each on one shared H100.", "checks of the proposed structures with the learned potential PET-MAD and D3(BJ), 2 runs (127 atoms): 49 to 402 s each on 8 vCPUs (AMD EPYC, AMD EPYC 9755).", "r²SCAN+rVV10 relaxation in VASP, with the learned potential PET-MAD choosing the steps, 6 runs (114 to 127 atoms): 854 to 2,686 s each on 32 vCPUs (AMD EPYC, Intel Xeon).", "r²SCAN+rVV10 single point in VASP, after a rough start in RPBE, 19 runs (114 to 127 atoms): 584 to 12,100 s each on 32 vCPUs (AMD EPYC, Intel Xeon).", "r²SCAN+rVV10 relaxation of a molecule in VASP, with the learned potential PET-MAD choosing the steps, 2 runs (5 to 13 atoms): 127 to 1,055 s each on 8 vCPUs (AMD EPYC).", "r²SCAN+rVV10 single point of a molecule in VASP, after a rough start in RPBE, 3 runs (5 to 13 atoms): 103 to 161 s each on 8 vCPUs (AMD EPYC, Intel Xeon).", "r²SCAN+rVV10 search for saddles and their ends in VASP, with the learned potential PET-MAD choosing the steps, 2 runs (127 atoms): 76,772 to 86,558 s each on 32 vCPUs (AMD EPYC, Intel Xeon).", "search for the lowest product with the learned potential PET-MAD and D3(BJ) (127 atoms): 692 s on 16 vCPUs (AMD EPYC 9755).", "relaxations with the learned potential PET-MAD and D3(BJ) (122 atoms): 97 s on 16 vCPUs (AMD EPYC 9755).", "r²SCAN+rVV10 relaxation in VASP, by a preconditioned L-BFGS, 7 runs (122 atoms): 1,770 to 4,717 s each on 32 vCPUs (AMD EPYC, Intel Xeon).", "r²SCAN+rVV10 relaxation of a molecule in VASP, by a preconditioned L-BFGS (5 atoms): 116 s on 8 vCPUs (AMD EPYC).", "rev-vdW-DF2 single point of a molecule in VASP, after a rough start in RPBE, 2 runs (5 to 13 atoms): 36 to 67 s each on 8 vCPUs (AMD EPYC).", "RPBE single point of a molecule in VASP, after a rough start in RPBE, 2 runs (5 to 13 atoms): 18 to 40 s each on 8 vCPUs (AMD EPYC).", "HSE06-D3(BJ) single point of a molecule in VASP, after a rough start in RPBE, 2 runs (5 to 13 atoms): 28 to 89 s each on 8 vCPUs (AMD EPYC).", "rev-vdW-DF2 single point in VASP, after a rough start in RPBE, 7 runs (114 to 127 atoms): 583 to 10,655 s each on 16 vCPUs (AMD EPYC, Intel Xeon).", "RPBE single point in VASP, after a rough start in RPBE, 7 runs (114 to 127 atoms): 493 to 4,845 s each on 16 vCPUs (AMD EPYC, Intel Xeon).", "HSE06-D3(BJ) single point in VASP, after a rough start in RPBE, 7 runs (114 to 127 atoms): 1,130 to 32,538 s each on 32 vCPUs (AMD EPYC).", "r²SCAN+rVV10 force constants by finite differences in VASP, 7 runs (114 to 127 atoms): 8,893 to 26,760 s each on 32 vCPUs (AMD EPYC, Intel Xeon).", "r²SCAN+rVV10 force constants by finite differences in VASP, 2 runs (5 to 13 atoms): 617 to 1,793 s each on 8 vCPUs (AMD EPYC, Intel Xeon)."]}